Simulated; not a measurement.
{"series": "Reduction of V(V) with 4 × fluoride, at a net charge of q, to V(IV), with no proton", "what_changes": "the net charge q, by protons", "about": "These values are gathered from the members' own records, and the series may have further members that aren't given here. A pair of members is compared in the methods that have both. The methods disagree on it if two put it in opposite orders, each by more than any stated margin, and it's otherwise too close to tell if one is within that margin. Signs are counted likewise. A percentage is null where the mean size is within the margin. Agreement between methods doesn't show that they're right.", "quantities": [{"quantity": "standard potential against the hydrogen electrode, in V, with no outer waters", "methods_and_checks": ["Single points in def2-TZVPD and SMD water, with any CCSD(T) in a local approximation (DLPNO) and near its basis limit, on B3LYP-D4's structures and vibrations of the lowest forms that a learned potential proposed, at 25 °C. Each species' form was chosen by ωB97M-V, allowing for outer waters, and so needn't be its lowest without them, or in another method. Against 76 potentials that were measured, or follow from measured constants, ωB97M-V's values with no outer waters were 0.47 V off on average (83% of their mean size), with a mean error of +0.43. The other methods' average misses were: PBE0-D3(BJ) 0.36, r²SCAN-D4 0.27, LC-ωPBE-D3(BJ) 0.44, CCSD(T) 0.29 (on 12). Between like-charged cases that differ only in the ion or the ligand, the 104 changes were off by 29% of their measured mean size, and 99% of the 83 of 0.2 V or more had the right sign. Within one oxidation state, the 46 changes were off by 18% of their measured mean size, and 100% of the 35 of 0.2 V or more had the right sign. The check of ωB97M-V, whose marks were 0.3 V, 50% and 85%, was missed."], "members": [{"member": "q = +1", "note": "[VOF₂(HF)₂(H₂O)]⁺ + e⁻ ⇌ [VF₄(H₂O)₂].", "ωB97M-V": 3.04, "PBE0-D3(BJ)": 2.81, "r²SCAN-D4": 2.37, "LC-ωPBE-D3(BJ)": 2.89}, {"member": "q = 0", "note": "[VOF₃(HF)(H₂O)] + e⁻ ⇌ [VF₄(OH)(H₂O)]⁻.", "ωB97M-V": 1.42, "PBE0-D3(BJ)": 1.15, "r²SCAN-D4": 0.7, "LC-ωPBE-D3(BJ)": 1.21}, {"member": "q = −1", "note": "[VOF₄(H₂O)]⁻ + e⁻ ⇌ [VOF₄]²⁻ + H₂O.", "ωB97M-V": 0.82, "PBE0-D3(BJ)": 0.53, "r²SCAN-D4": -0.11, "LC-ωPBE-D3(BJ)": 0.69}], "agreement": {"margin": 0.05, "all methods": {"on_each_member's_sign": {"agree": 2, "disagree": 1}, "on_each_pair's_order": {"agree": 3, "disagree": 0}}, "PBE0-D3(BJ) against ωB97M-V": {"on_each_member's_sign": {"agree": 3, "disagree": 0}, "on_each_pair's_order": {"agree": 3, "disagree": 0}, "mean_difference": -0.263, "mean_absolute_difference_as_percent_of_the_mean_size": 15.0, "mean_absolute_difference_in_changes_between_members_as_percent_of_their_mean_size": 2.7}, "r²SCAN-D4 against ωB97M-V": {"on_each_member's_sign": {"agree": 2, "disagree": 1}, "on_each_pair's_order": {"agree": 3, "disagree": 0}, "mean_difference": -0.773, "mean_absolute_difference_as_percent_of_the_mean_size": 43.9, "mean_absolute_difference_in_changes_between_members_as_percent_of_their_mean_size": 11.7}, "LC-ωPBE-D3(BJ) against ωB97M-V": {"on_each_member's_sign": {"agree": 3, "disagree": 0}, "on_each_pair's_order": {"agree": 3, "disagree": 0}, "mean_difference": -0.163, "mean_absolute_difference_as_percent_of_the_mean_size": 9.3, "mean_absolute_difference_in_changes_between_members_as_percent_of_their_mean_size": 3.6}}}]}